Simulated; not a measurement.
{"material": "amorphous SiO₂/largely crystalline HfO₂ with an oxide layer of 75% Pa and 25% Nb", "family": "dipole layers between amorphous silica and largely crystalline hafnia", "design": {"dopant": "Nb", "codopant": "Pa", "share": 75}, "added_cations_1e14_per_cm2": {"Nb": 1.81, "Pa": 5.44}, "method": "Learned potentials made this structure. NEP89 quenched the two films, and PET-MAD relaxed them, and then, with every mass set to 25 u, melted the middle of the stack at 5000 K, held it at 3200 K for 4.5 ps, cooled it to 1400 K in 9 ps and then to 100 K, and relaxed it. r²SCAN at 500 eV (PAW, Γ point, dipole correction) then relaxed it for up to 12 steps, towards 0.12 eV/Å. Atoms tagged 0 stayed where the potentials put them, and those tagged 2 moved as one body. The undoped stacks' and crystalline oxides' values were calculated beforehand in the DFT code, with the same PAW files. A threshold shift is the vacuum step of a blank, which is the same stack with a layer of HfO₂, less this stack's.", "check_against_measurements": "This method missed its check: for six elements, differences between mean shifts were 0.32 V off, where 0.25 was allowed and predicting no change gives 0.44. That supports a large change's direction, and not its size. The other quantities are unchecked. No measured shift was compared for Nb. No measured shift was compared for Pa.", "limits": "There is no silicon channel, gate metal or fixed charge, and the layer was put at the interface by hand. The potentials have no explicit long-range electrostatics. PET-MAD's energies favour large dipoles more than r²SCAN's do, so it probably exaggerates differences between layers. The slab's free faces can set its gap. The melt's height is fixed by an assumed volume for each oxide, which the added thickness mostly repeats.", "note": "This is one small glass. Its step scatters from glass to glass by 0.6 to 1.2 V, depending on the layer, so only the mean of many is a prediction. A state's shares are as the DFT code divides it among the atoms, and another division would give other shares.", "zero_of_the_shifts": "The blank only adds HfO₂ to HfO₂, which should shift nothing, yet its vacuum step lies 0.26 ± 0.05 V from that of the stack with no layer, for an unknown cause. So the zero of these shifts is unsure by about that much, and those from the blank were mostly more negative than the measured ones. This layer's mean shift is negative from the blank and positive from the stack with no layer, so the calculation doesn't show which way it moves a threshold.", "threshold_shift_of_all_cells_V": {"mean": -0.155, "standard_error": 0.06, "cells": 128, "mean_from_the_stack_with_no_layer": 0.11}, "r2SCAN": {"vacuum_step_hafnia_less_silica_eV": -1.145, "slab_gap_eV": 2.849, "highest_filled_state_shares": {"O": 0.96, "Si": 0.0, "Hf": 0.04, "Pa": 0.0, "Nb": 0.0}, "lowest_empty_state_shares": {"O": 0.11, "Si": 0.0, "Hf": 0.0, "Pa": 0.88, "Nb": 0.01}, "threshold_shift_V": -1.24, "largest_force_left_eV_per_angstrom": 0.126, "dopants": {"Nb": {"effective_coordination_number": 5.18, "oxygen_bond_angstrom": 1.953, "share_of_its_oxygens_on_Si": 0.0, "share_of_its_oxygens_on_Hf": 0.82}, "Pa": {"effective_coordination_number": 5.47, "oxygen_bond_angstrom": 2.174, "share_of_its_oxygens_on_Si": 0.36, "share_of_its_oxygens_on_Hf": 0.61}}, "Si_O_Si_bridges": 41, "oxygens_on_one_Si": 14, "O_O_bonds": 0}, "structure_from_the_learned_potentials": {"cell_angstrom": [10.5, 10.5, 30.0], "elements": "O Si Si Si O O O Si O O O Si Si O Si O Si Si Si O Si O O Si O O O Si Si O O O O O Si O O Si O O Si O O O O Si O O Si O O O O Si O Si O O O Si Si O O Si O O O O O O O O Hf O O Hf O O O O Hf O O Hf Hf O Hf O O O Hf O Hf O O O O O Hf O Hf O O O Hf O O Hf O O Hf Hf O O Hf O O O O Hf Hf O O O O Hf O Hf O O Hf O O O Hf O O O Hf O Hf O O Hf O Pa Pa Pa Pa O O Nb O O O Pa O O O O O O O Nb O O O O O Pa O O", "tags": "1110001111100100011011100101100111000101100000110010101100000111001000012121221112122112221111122121211122121111212222112211112222121122222211211111111111111111111111111111", "positions_angstrom": [[4.28, 2.259, 11.551], [3.388, 1.05, 14.051], [6.414, 7.296, 9.259], [1.159, 3.825, 6.045], [6.919, 7.622, 6.061], [6.469, 1.469, 6.282], [10.193, 4.305, 10.023], [0.42, 3.991, 11.425], [9.63, 0.348, 12.549], [7.774, 1.61, 11.118], [2.078, 8.768, 13.226], [8.874, 3.632, 6.37], [10.361, 4.846, 8.546], [0.899, 8.937, 16.312], [3.841, 4.795, 5.849], [1.033, 4.197, 7.632], [7.846, 0.888, 6.96], [7.356, 0.364, 10.064], [4.601, 9.68, 10.03], [4.77, 3.497, 5.45], [6.815, 5.583, 11.864], [10.007, 1.094, 10.057], [2.301, 0.8, 12.874], [8.081, 8.376, 6.945], [1.217, 0.791, 8.282], [0.68, 5.222, 12.43], [1.856, 8.238, 7.463], [8.643, 9.542, 12.354], [0.528, 10.462, 9.494], [8.982, 2.022, 6.664], [10.392, 9.069, 8.914], [3.761, 8.541, 16.861], [5.384, 8.287, 9.984], [8.312, 5.644, 12.446], [2.26, 1.358, 7.179], [3.602, 4.779, 7.448], [3.718, 9.927, 8.672], [9.415, 1.535, 11.495], [2.317, 4.683, 5.256], [3.036, 10.497, 15.267], [3.402, 3.57, 11.238], [7.567, 8.204, 8.504], [1.594, 2.268, 6.03], [10.159, 4.002, 5.419], [4.715, 6.122, 5.527], [6.066, 3.047, 6.333], [3.543, 4.666, 12.404], [5.744, 0.341, 10.169], [0.318, 7.854, 7.938], [0.245, 6.421, 8.712], [1.343, 9.963, 10.79], [8.157, 9.908, 6.403], [1.82, 3.242, 11.07], [4.162, 3.597, 8.39], [9.909, 2.916, 12.102], [5.247, 6.701, 14.313], [7.372, 3.883, 5.809], [3.384, 2.216, 7.991], [7.768, 0.681, 8.545], [3.17, 9.232, 7.296], [5.41, 7.195, 6.537], [4.004, 4.151, 9.863], [6.865, 6.206, 10.352], [2.315, 9.878, 12.078], [5.585, 6.609, 8.052], [2.811, 0.039, 6.403], [3.753, 9.649, 11.372], [9.612, 7.793, 6.817], [8.996, 4.578, 7.693], [4.389, 8.449, 6.605], [5.712, 3.369, 7.905], [3.624, 6.492, 14.564], [4.126, 0.076, 24.315], [2.74, 3.518, 19.218], [5.599, 0.077, 22.93], [0.698, 3.764, 20.052], [2.834, 8.834, 24.687], [8.119, 7.076, 22.736], [10.188, 9.815, 18.592], [9.324, 3.234, 20.136], [3.842, 3.329, 20.823], [8.122, 3.576, 22.737], [9.431, 6.883, 17.358], [4.126, 3.577, 24.318], [6.711, 5.33, 23.221], [7.172, 1.265, 18.763], [2.423, 8.282, 15.133], [5.594, 7.078, 22.928], [0.027, 1.826, 24.738], [0.027, 8.828, 24.74], [10.369, 0.119, 16.849], [1.33, 5.334, 21.099], [0.534, 3.288, 16.611], [8.128, 7.503, 14.952], [6.771, 1.934, 21.146], [2.873, 0.078, 22.729], [5.274, 8.826, 24.743], [4.288, 1.141, 20.607], [9.378, 3.576, 24.318], [6.403, 4.011, 11.917], [1.46, 5.331, 23.216], [0.359, 4.357, 18.233], [5.24, 9.853, 18.609], [7.134, 5.243, 21.034], [1.464, 1.829, 23.214], [0.342, 7.08, 22.925], [1.342, 1.525, 16.826], [6.714, 1.827, 23.223], [5.922, 5.664, 15.418], [1.621, 1.952, 20.999], [6.942, 9.253, 15.175], [0.136, 7.882, 18.536], [5.598, 3.578, 22.931], [9.523, 7.331, 20.042], [1.463, 8.829, 23.213], [0.348, 0.079, 22.924], [0.025, 5.328, 24.74], [5.272, 5.328, 24.744], [3.908, 5.377, 20.892], [7.415, 3.489, 20.022], [9.376, 7.078, 24.317], [8.124, 0.071, 22.737], [7.146, 3.973, 17.779], [1.84, 8.794, 21.078], [6.946, 2.48, 14.689], [2.489, 0.16, 20.541], [2.871, 3.579, 22.733], [9.381, 0.075, 24.317], [8.085, 5.33, 24.691], [8.087, 1.829, 24.692], [3.883, 0.155, 17.144], [2.831, 5.333, 24.687], [8.498, 10.363, 16.061], [6.814, 8.962, 20.997], [6.712, 8.828, 23.221], [2.867, 7.087, 22.731], [0.346, 3.58, 22.925], [2.835, 1.83, 24.686], [4.123, 7.079, 24.316], [5.275, 1.827, 24.743], [6.136, 0.251, 20.23], [2.6, 10.491, 18.634], [8.085, 8.827, 24.694], [7.709, 7.144, 20.601], [7.392, 9.862, 13.305], [4.314, 4.108, 17.64], [7.7, 6.028, 16.674], [5.959, 2.186, 12.833], [2.382, 4.681, 14.208], [5.328, 3.597, 19.55], [8.082, 9.604, 10.788], [2.845, 6.905, 20.611], [9.014, 5.015, 15.363], [4.326, 6.125, 17.888], [0.724, 3.602, 14.628], [9.679, 6.422, 13.816], [4.288, 7.917, 20.008], [5.795, 6.38, 12.828], [6.686, 6.859, 18.912], [5.297, 8.286, 14.521], [1.126, 6.632, 14.839], [6.522, 8.084, 16.88], [2.543, 4.28, 16.403], [5.13, 7.902, 18.172], [9.506, 8.226, 12.63], [1.863, 6.987, 19.016], [4.617, 2.124, 17.23], [5.85, 0.184, 16.162], [3.596, 2.628, 14.348], [7.218, 1.818, 16.721], [4.889, 0.579, 13.565], [9.353, 2.143, 16.827]]}, "structure_after_r2SCAN": {"cell_angstrom": [10.5, 10.5, 30.0], "elements": "O Si Si Si O O O Si O O O Si Si O Si O Si Si Si O Si O O Si O O O Si Si O O O O O Si O O Si O O Si O O O O Si O O Si O O O O Si O Si O O O Si Si O O Si O O O O O O O O Hf O O Hf O O O O Hf O O Hf Hf O Hf O O O Hf O Hf O O O O O Hf O Hf O O O Hf O O Hf O O Hf Hf O O Hf O O O O Hf Hf O O O O Hf O Hf O O Hf O O O Hf O O O Hf O Hf O O Hf O Pa Pa Pa Pa O O Nb O O O Pa O O O O O O O Nb O O O O O Pa O O", "tags": "1110001111100100011011100101100111000101100000110010101100000111001000012121221112122112221111122121211122121111212222112211112222121122222211211111111111111111111111111111", "positions_angstrom": [[4.224, 2.372, 11.696], [3.076, 1.292, 14.045], [6.4, 7.315, 9.265], [1.159, 3.825, 6.045], [6.919, 7.622, 6.061], [6.469, 1.469, 6.282], [10.137, 4.296, 10.012], [0.37, 4.071, 11.425], [9.572, 0.37, 12.563], [7.806, 1.67, 11.072], [2.054, 8.86, 13.163], [8.874, 3.632, 6.37], [10.361, 4.846, 8.546], [0.527, 9.382, 15.997], [3.841, 4.795, 5.849], [1.033, 4.197, 7.632], [7.846, 0.888, 6.96], [7.344, 0.408, 10.059], [4.607, 9.733, 10.026], [4.77, 3.497, 5.45], [6.657, 5.629, 11.914], [10.036, 1.088, 10.072], [2.164, 0.894, 12.768], [8.081, 8.376, 6.945], [1.217, 0.791, 8.282], [0.554, 5.368, 12.362], [1.856, 8.238, 7.463], [8.483, 9.637, 12.445], [0.536, 10.454, 9.477], [8.982, 2.022, 6.664], [10.392, 9.069, 8.914], [3.362, 8.76, 16.825], [5.394, 8.344, 9.977], [8.105, 5.669, 12.654], [2.26, 1.358, 7.179], [3.602, 4.779, 7.448], [3.718, 9.927, 8.672], [9.439, 1.553, 11.488], [2.317, 4.683, 5.256], [2.734, 10.74, 15.257], [3.371, 3.676, 11.288], [7.567, 8.204, 8.504], [1.594, 2.268, 6.03], [10.159, 4.002, 5.419], [4.715, 6.122, 5.527], [6.066, 3.047, 6.333], [3.414, 4.81, 12.426], [5.731, 0.428, 10.158], [0.318, 7.854, 7.938], [0.245, 6.421, 8.712], [1.386, 9.931, 10.726], [8.157, 9.908, 6.403], [1.788, 3.35, 11.092], [4.162, 3.597, 8.39], [9.926, 2.93, 12.118], [5.043, 6.872, 14.267], [7.372, 3.883, 5.809], [3.384, 2.216, 7.991], [7.768, 0.681, 8.545], [3.17, 9.232, 7.296], [5.41, 7.195, 6.537], [3.998, 4.138, 9.874], [6.835, 6.248, 10.404], [2.32, 9.956, 12.03], [5.585, 6.609, 8.052], [2.811, 0.039, 6.403], [3.799, 9.782, 11.396], [9.612, 7.793, 6.817], [8.996, 4.578, 7.693], [4.389, 8.449, 6.605], [5.712, 3.369, 7.905], [3.428, 6.66, 14.562], [3.374, 0.272, 24.351], [2.158, 3.648, 19.324], [4.847, 0.273, 22.966], [0.086, 3.958, 20.088], [2.082, 9.029, 24.723], [7.367, 7.271, 22.772], [10.077, 10.15, 18.715], [8.698, 3.504, 20.16], [3.241, 3.42, 20.955], [7.37, 3.772, 22.773], [8.938, 7.336, 17.751], [3.374, 3.772, 24.354], [5.958, 5.525, 23.258], [6.596, 1.507, 18.88], [2.102, 8.558, 15.117], [4.842, 7.273, 22.964], [-0.725, 2.022, 24.774], [-0.725, 9.024, 24.776], [10.081, 0.387, 16.869], [0.658, 5.547, 21.137], [-0.1, 3.732, 16.526], [7.954, 7.659, 15.152], [6.021, 2.182, 21.206], [2.121, 0.273, 22.765], [4.522, 9.021, 24.779], [3.602, 1.279, 20.667], [8.626, 3.772, 24.354], [6.284, 4.05, 11.957], [0.708, 5.527, 23.252], [-0.112, 4.589, 18.278], [4.75, 10.013, 18.664], [6.423, 5.446, 21.073], [0.712, 2.024, 23.251], [-0.41, 7.276, 22.961], [0.772, 1.942, 16.587], [5.962, 2.022, 23.259], [5.775, 5.915, 15.391], [0.919, 2.12, 21.015], [6.734, 9.394, 15.26], [-0.385, 8.198, 19.067], [4.846, 3.773, 22.967], [8.853, 7.761, 20.45], [0.711, 9.025, 23.249], [-0.405, 0.274, 22.96], [-0.727, 5.524, 24.776], [4.52, 5.524, 24.78], [3.275, 5.506, 20.978], [6.777, 3.695, 20.05], [8.624, 7.273, 24.354], [7.372, 0.266, 22.773], [6.616, 4.211, 17.915], [1.108, 8.981, 20.977], [6.708, 2.588, 14.652], [1.76, 0.367, 20.438], [2.119, 3.775, 22.77], [8.629, 0.27, 24.353], [7.333, 5.525, 24.727], [7.335, 2.025, 24.728], [3.585, 0.394, 17.13], [2.079, 5.529, 24.723], [8.161, 10.626, 16.202], [6.081, 9.146, 21.064], [5.96, 9.023, 23.257], [2.115, 7.282, 22.768], [-0.406, 3.775, 22.961], [2.083, 2.026, 24.722], [3.371, 7.275, 24.352], [4.523, 2.022, 24.78], [5.506, 0.468, 20.301], [2.184, 10.882, 18.542], [7.333, 9.022, 24.73], [7.007, 7.364, 20.71], [7.246, 10.139, 13.373], [3.66, 4.261, 17.784], [7.332, 6.307, 16.896], [6.01, 2.119, 12.772], [2.145, 4.904, 14.156], [4.669, 3.762, 19.613], [7.979, 9.643, 10.858], [2.273, 7.04, 20.674], [8.815, 5.223, 15.828], [3.907, 6.321, 17.796], [0.232, 4.244, 14.569], [9.464, 6.448, 13.982], [3.712, 8.015, 19.973], [5.587, 6.473, 12.78], [6.21, 7.05, 18.918], [5.189, 8.461, 14.394], [0.872, 6.886, 14.793], [6.083, 8.257, 16.893], [2.096, 4.525, 16.413], [4.629, 8.052, 18.176], [9.202, 8.263, 12.824], [1.302, 7.099, 19.082], [4.25, 2.342, 17.145], [5.573, 0.324, 16.246], [2.927, 2.86, 14.351], [6.829, 2.008, 16.805], [4.653, 0.944, 13.768], [8.838, 2.471, 16.979]]}, "run_times": ["melt and quench of 2 cells with the learned potential PET-MAD, 64 runs (172 atoms): 2,257 to 5,533 s each on 4 vCPUs (AMD EPYC, Intel Xeon).", "r²SCAN relaxation, 128 runs (172 atoms): 308 to 2,374 s each on 16 vCPUs (AMD EPYC, Intel Xeon).", "HSE06 single point, 4 runs (172 atoms): 555 to 691 s each on 16 vCPUs (AMD EPYC)."]}